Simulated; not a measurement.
{"material": "amorphous Be₀.₈Al₀.₂O₁.₁ on GaN", "family": "amorphous insulators on GaN and silicon carbide", "design": {"channel": "GaN", "host": "Be", "guest": "Al", "share": 0.2, "nitrogen": 0}, "what": "one periodic stack of amorphous Be₀.₈Al₀.₂O₁.₁ and GaN(0001), with two interfaces", "formula": "Al14Be56Ga120H18N120O86", "method": "Quenched from the melt with the learned potential PET-MAD, and partly relaxed in r²SCAN with the channel's inner planes held. The barriers use this stack's line-up, HSE06 edges for the channel, and dielectric-dependent PBE0 edges for the vibrating glass. The channel is two mirrored halves, whose backs are capped with hydrogen and face each other across a gap.", "check_against_measurements": {"summary": "Barriers for holes were compared with 18 photoemission values from three groups, mostly of simple oxides on GaN. A change of insulator within one group's values was 0.63 eV off, against 1.03 eV for predicting no change, but among the metal oxides alone it was hardly better than predicting no change. Barriers for electrons failed the same check (1.6 eV off, no better than no change), and oxynitrides, the interface's own dipole and the other properties are unchecked.", "properties": {"barrier for holes": {"bar": "missed, with an error in a change of 0.63 eV, where 0.5 was allowed and predicting no change gives 1.03", "least_change_taken_as_resolved": "0.65 eV"}}, "failed": {"barrier for electrons": "an error in a change of 1.63 eV, against a bar of 0.50 and 1.60 for predicting no change"}}, "known_limit": "Against 12 measured cases on GaN and SiC, ten of this method's conduction edges were within about 0.8 eV, as often high as low. MgO's was about 3 eV too low, and that of an oxide of Al and Ti 1.5 eV too high. So a change in the barrier for electrons between insulators was no better than predicting none.", "caveats": ["By our own rule, a cell is partly crystallised if its cations' strongest Bragg peak is over half a perfect crystal's. Glassy ones have 0.15 to 0.4 of it, and some lie between.", "The hybrid's gaps of these glasses can miss those of real films by about 2 eV either way. Silica's is 9.9 eV against a measured 8.9 (Afanas'ev and Stesmans, 2000), and MgO's barriers on GaN are 2.3 eV for holes and 0.1 for electrons, against a measured 1.2 and 2.8 (Supardan and colleagues, 2019)."], "quench_ps": 14.1, "partly_crystallised": false, "strongest_bragg_peak_of_the_cations": 0.163, "barriers_ev": {"electrons": 3.101, "holes": 1.746}, "r2scan_gap_at_one_k_point_ev": 1.931, "largest_force_left_ev_angstrom": 0.052, "structure_from_learned_potential": {"lattice_angstrom": [[9.567, 5.524, 0.0], [-9.567, 5.524, 0.0], [0.0, 0.0, 44.637]], "sites_fractional": [["Ga", 0.0013, 0.5034, 0.6277], ["Ga", 0.1696, 0.8352, 0.6311], ["Ga", 0.9957, 0.9957, 0.6274], ["Ga", 0.1629, 0.3273, 0.627], ["Ga", 0.3291, 0.6611, 0.6291], ["Ga", 0.3404, 0.164, 0.6291], ["Ga", 0.5013, 0.502, 0.6268], ["Ga", 0.6647, 0.8341, 0.6292], ["Ga", 0.4985, 0.9931, 0.6282], ["Ga", 0.6706, 0.3281, 0.6293], ["Ga", 0.8273, 0.6597, 0.6283], ["Ga", 0.8314, 0.1651, 0.6284], ["N", 0.1683, 0.67, 0.6145], ["N", 0.3333, 0.9966, 0.6139], ["N", 0.1705, 0.1616, 0.6146], ["N", 0.3303, 0.495, 0.6141], ["N", 0.4936, 0.8256, 0.6137], ["N", 0.5049, 0.3344, 0.6153], ["N", 0.6677, 0.669, 0.6137], ["N", 0.8317, 0.0003, 0.6132], ["N", 0.6645, 0.1612, 0.614], ["N", 0.8315, 0.4953, 0.6138], ["N", 0.9989, 0.8278, 0.6161], ["N", 0.9983, 0.3343, 0.614], ["Ga", 0.1676, 0.668, 0.5708], ["Ga", 0.3331, 0.9991, 0.5706], ["Ga", 0.1677, 0.1657, 0.5706], ["Ga", 0.3329, 0.4999, 0.5702], ["Ga", 0.4991, 0.8322, 0.5705], ["Ga", 0.5008, 0.3331, 0.5708], ["Ga", 0.6673, 0.6679, 0.5703], ["Ga", 0.8326, 1.0, 0.5702], ["Ga", 0.6664, 0.1658, 0.5704], ["Ga", 0.8329, 0.4991, 0.5703], ["Ga", 0.0005, 0.8324, 0.5712], ["Ga", 0.9993, 0.3334, 0.5703], ["N", 0.0, 0.5, 0.5561], ["N", 0.1667, 0.8333, 0.5561], ["N", 0.0, 0.0, 0.5561], ["N", 0.1667, 0.3333, 0.5561], ["N", 0.3333, 0.6667, 0.5561], ["N", 0.3333, 0.1667, 0.5561], ["N", 0.5, 0.5, 0.5561], ["N", 0.6667, 0.8333, 0.5561], ["N", 0.5, 0.0, 0.5561], ["N", 0.6667, 0.3333, 0.5561], ["N", 0.8333, 0.6667, 0.5561], ["N", 0.8333, 0.1667, 0.5561], ["Ga", 0.0, 0.5, 0.5122], ["Ga", 0.1667, 0.8333, 0.5122], ["Ga", 0.0, 0.0, 0.5122], ["Ga", 0.1667, 0.3333, 0.5122], ["Ga", 0.3333, 0.6667, 0.5122], ["Ga", 0.3333, 0.1667, 0.5122], ["Ga", 0.5, 0.5, 0.5122], ["Ga", 0.6667, 0.8333, 0.5122], ["Ga", 0.5, 0.0, 0.5122], ["Ga", 0.6667, 0.3333, 0.5122], ["Ga", 0.8333, 0.6667, 0.5122], ["Ga", 0.8333, 0.1667, 0.5122], ["N", 0.1667, 0.6667, 0.4979], ["N", 0.3333, 1.0, 0.4979], ["N", 0.1667, 0.1667, 0.4979], ["N", 0.3333, 0.5, 0.4979], ["N", 0.5, 0.8333, 0.4979], ["N", 0.5, 0.3333, 0.4979], ["N", 0.6667, 0.6667, 0.4979], ["N", 0.8333, 1.0, 0.4979], ["N", 0.6667, 0.1667, 0.4979], ["N", 0.8333, 0.5, 0.4979], ["N", 0.0, 0.8333, 0.4979], ["N", 1.0, 0.3333, 0.4979], ["Ga", 0.1667, 0.6667, 0.454], ["Ga", 0.3333, 1.0, 0.454], ["Ga", 0.1667, 0.1667, 0.454], ["Ga", 0.3333, 0.5, 0.454], ["Ga", 0.5, 0.8333, 0.454], ["Ga", 0.5, 0.3333, 0.454], ["Ga", 0.6667, 0.6667, 0.454], ["Ga", 0.8333, 1.0, 0.454], ["Ga", 0.6667, 0.1667, 0.454], ["Ga", 0.8333, 0.5, 0.454], ["Ga", 0.0, 0.8333, 0.454], ["Ga", 1.0, 0.3333, 0.454], ["N", 0.0, 0.5, 0.4397], ["N", 0.1667, 0.8333, 0.4397], ["N", 0.0, 0.0, 0.4397], ["N", 0.1667, 0.3333, 0.4397], ["N", 0.3333, 0.6667, 0.4397], ["N", 0.3333, 0.1667, 0.4397], ["N", 0.5, 0.5, 0.4397], ["N", 0.6667, 0.8333, 0.4397], ["N", 0.5, 0.0, 0.4397], ["N", 0.6667, 0.3333, 0.4397], ["N", 0.8333, 0.6667, 0.4397], ["N", 0.8333, 0.1667, 0.4397], ["Ga", 0.0, 0.5, 0.3958], ["Ga", 0.1667, 0.8333, 0.3958], ["Ga", 0.0, 0.0, 0.3958], ["Ga", 0.1667, 0.3333, 0.3958], ["Ga", 0.3333, 0.6667, 0.3958], ["Ga", 0.3333, 0.1667, 0.3958], ["Ga", 0.5, 0.5, 0.3958], ["Ga", 0.6667, 0.8333, 0.3958], ["Ga", 0.5, 0.0, 0.3958], ["Ga", 0.6667, 0.3333, 0.3958], ["Ga", 0.8333, 0.6667, 0.3958], ["Ga", 0.8333, 0.1667, 0.3958], ["N", 0.1667, 0.6667, 0.3815], ["N", 0.3333, 1.0, 0.3815], ["N", 0.1667, 0.1667, 0.3815], ["N", 0.3333, 0.5, 0.3815], ["N", 0.5, 0.8333, 0.3815], ["N", 0.5, 0.3333, 0.3815], ["N", 0.6667, 0.6667, 0.3815], ["N", 0.8333, 1.0, 0.3815], ["N", 0.6667, 0.1667, 0.3815], ["N", 0.8333, 0.5, 0.3815], ["N", 0.0, 0.8333, 0.3815], ["N", 1.0, 0.3333, 0.3815], ["H", 0.3333, 1.0, 0.3586], ["H", 0.1667, 0.1667, 0.3586], ["H", 0.3333, 0.5, 0.3586], ["H", 0.5, 0.8333, 0.3586], ["H", 0.6667, 0.6667, 0.3586], ["H", 0.6667, 0.1667, 0.3586], ["H", 0.8333, 0.5, 0.3586], ["H", 0.0, 0.8333, 0.3586], ["H", 1.0, 0.3333, 0.3586], ["Ga", 0.9981, 0.5026, 0.0027], ["Ga", 0.1732, 0.8369, 0.0011], ["Ga", 0.0066, 0.9983, 0.0017], ["Ga", 0.1647, 0.3401, 0.9993], ["Ga", 0.3381, 0.669, 0.002], ["Ga", 0.3393, 0.1757, 0.9987], ["Ga", 0.5028, 0.5054, 0.0011], ["Ga", 0.6764, 0.8356, 0.0002], ["Ga", 0.5035, 0.0062, 0.001], ["Ga", 0.6771, 0.34, 0.0005], ["Ga", 0.8348, 0.6656, 0.0], ["Ga", 0.8397, 0.1621, 0.9982], ["N", 0.171, 0.6696, 0.015], ["N", 0.3365, 0.0078, 0.0149], ["N", 0.1712, 0.1738, 0.0125], ["N", 0.3335, 0.4995, 0.0151], ["N", 0.5071, 0.8382, 0.013], ["N", 0.5067, 0.339, 0.0139], ["N", 0.6706, 0.6682, 0.0154], ["N", 0.84, 0.9997, 0.0156], ["N", 0.6746, 0.1689, 0.0134], ["N", 0.835, 0.5033, 0.0162], ["N", 0.003, 0.8292, 0.0148], ["N", 0.9978, 0.3336, 0.0144], ["Ga", 0.1672, 0.6673, 0.0587], ["Ga", 0.3337, 0.0014, 0.0584], ["Ga", 0.1678, 0.1681, 0.0576], ["Ga", 0.3332, 0.4993, 0.0586], ["Ga", 0.5017, 0.8343, 0.0579], ["Ga", 0.501, 0.334, 0.0579], ["Ga", 0.6676, 0.667, 0.0585], ["Ga", 0.8339, 0.0001, 0.0585], ["Ga", 0.6686, 0.1673, 0.0577], ["Ga", 0.8331, 0.5005, 0.0591], ["Ga", 0.9998, 0.8321, 0.0584], ["Ga", 0.9992, 0.3324, 0.0581], ["N", 0.0, 0.5, 0.0725], ["N", 0.1667, 0.8333, 0.0725], ["N", 0.0, 0.0, 0.0725], ["N", 0.1667, 0.3333, 0.0725], ["N", 0.3333, 0.6667, 0.0725], ["N", 0.3333, 0.1667, 0.0725], ["N", 0.5, 0.5, 0.0725], ["N", 0.6667, 0.8333, 0.0725], ["N", 0.5, 0.0, 0.0725], ["N", 0.6667, 0.3333, 0.0725], ["N", 0.8333, 0.6667, 0.0725], ["N", 0.8333, 0.1667, 0.0725], ["Ga", 0.0, 0.5, 0.1164], ["Ga", 0.1667, 0.8333, 0.1164], ["Ga", 0.0, 0.0, 0.1164], ["Ga", 0.1667, 0.3333, 0.1164], ["Ga", 0.3333, 0.6667, 0.1164], ["Ga", 0.3333, 0.1667, 0.1164], ["Ga", 0.5, 0.5, 0.1164], ["Ga", 0.6667, 0.8333, 0.1164], ["Ga", 0.5, 0.0, 0.1164], ["Ga", 0.6667, 0.3333, 0.1164], ["Ga", 0.8333, 0.6667, 0.1164], ["Ga", 0.8333, 0.1667, 0.1164], ["N", 0.1667, 0.6667, 0.1307], ["N", 0.3333, 1.0, 0.1307], ["N", 0.1667, 0.1667, 0.1307], ["N", 0.3333, 0.5, 0.1307], ["N", 0.5, 0.8333, 0.1307], ["N", 0.5, 0.3333, 0.1307], ["N", 0.6667, 0.6667, 0.1307], ["N", 0.8333, 1.0, 0.1307], ["N", 0.6667, 0.1667, 0.1307], ["N", 0.8333, 0.5, 0.1307], ["N", 0.0, 0.8333, 0.1307], ["N", 1.0, 0.3333, 0.1307], ["Ga", 0.1667, 0.6667, 0.1746], ["Ga", 0.3333, 1.0, 0.1746], ["Ga", 0.1667, 0.1667, 0.1746], ["Ga", 0.3333, 0.5, 0.1746], ["Ga", 0.5, 0.8333, 0.1746], ["Ga", 0.5, 0.3333, 0.1746], ["Ga", 0.6667, 0.6667, 0.1746], ["Ga", 0.8333, 1.0, 0.1746], ["Ga", 0.6667, 0.1667, 0.1746], ["Ga", 0.8333, 0.5, 0.1746], ["Ga", 0.0, 0.8333, 0.1746], ["Ga", 1.0, 0.3333, 0.1746], ["N", 0.0, 0.5, 0.1889], ["N", 0.1667, 0.8333, 0.1889], ["N", 0.0, 0.0, 0.1889], ["N", 0.1667, 0.3333, 0.1889], ["N", 0.3333, 0.6667, 0.1889], ["N", 0.3333, 0.1667, 0.1889], ["N", 0.5, 0.5, 0.1889], ["N", 0.6667, 0.8333, 0.1889], ["N", 0.5, 0.0, 0.1889], ["N", 0.6667, 0.3333, 0.1889], ["N", 0.8333, 0.6667, 0.1889], ["N", 0.8333, 0.1667, 0.1889], ["Ga", 0.0, 0.5, 0.2327], ["Ga", 0.1667, 0.8333, 0.2327], ["Ga", 0.0, 0.0, 0.2327], ["Ga", 0.1667, 0.3333, 0.2327], ["Ga", 0.3333, 0.6667, 0.2327], ["Ga", 0.3333, 0.1667, 0.2327], ["Ga", 0.5, 0.5, 0.2327], ["Ga", 0.6667, 0.8333, 0.2327], ["Ga", 0.5, 0.0, 0.2327], ["Ga", 0.6667, 0.3333, 0.2327], ["Ga", 0.8333, 0.6667, 0.2327], ["Ga", 0.8333, 0.1667, 0.2327], ["N", 0.1667, 0.6667, 0.2471], ["N", 0.3333, 1.0, 0.2471], ["N", 0.1667, 0.1667, 0.2471], ["N", 0.3333, 0.5, 0.2471], ["N", 0.5, 0.8333, 0.2471], ["N", 0.5, 0.3333, 0.2471], ["N", 0.6667, 0.6667, 0.2471], ["N", 0.8333, 1.0, 0.2471], ["N", 0.6667, 0.1667, 0.2471], ["N", 0.8333, 0.5, 0.2471], ["N", 0.0, 0.8333, 0.2471], ["N", 1.0, 0.3333, 0.2471], ["H", 0.3333, 1.0, 0.2699], ["H", 0.1667, 0.1667, 0.2699], ["H", 0.3333, 0.5, 0.2699], ["H", 0.5, 0.8333, 0.2699], ["H", 0.6667, 0.6667, 0.2699], ["H", 0.6667, 0.1667, 0.2699], ["H", 0.8333, 0.5, 0.2699], ["H", 0.0, 0.8333, 0.2699], ["H", 1.0, 0.3333, 0.2699], ["Al", 0.707, 0.083, 0.7442], ["O", 0.7962, 0.6411, 0.8641], ["Be", 0.8913, 0.2549, 0.8122], ["Be", 0.1783, 0.0318, 0.7763], ["O", 0.2194, 0.9917, 0.8546], ["Al", 0.5402, 0.0209, 0.8995], ["O", 0.0019, 0.702, 0.7573], ["O", 0.2336, 0.9241, 0.7792], ["O", 0.6383, 0.487, 0.8164], ["Be", 0.7906, 0.5094, 0.8805], ["O", 0.8669, 0.1171, 0.9598], ["Be", 0.3673, 0.0003, 0.6807], ["Be", 0.043, 0.6236, 0.8963], ["O", 0.8422, 0.1748, 0.6708], ["Al", 0.4698, 0.4274, 0.83], ["O", 0.3539, 0.3997, 0.8001], ["O", 0.0311, 0.881, 0.7138], ["O", 0.3511, 0.8638, 0.8275], ["O", 0.3791, 0.6395, 0.8155], ["O", 0.5527, 0.0587, 0.7657], ["O", 0.1498, 0.3835, 0.9588], ["O", 0.8503, 0.0498, 0.7497], ["O", 0.2881, 0.4043, 0.7125], ["Be", 0.5312, 0.2444, 0.685], ["O", 0.8024, 0.2095, 0.7828], ["Al", 0.7015, 0.3812, 0.8033], ["O", 0.0988, 0.235, 0.8509], ["O", 0.9865, 0.2684, 0.9101], ["Al", 0.1452, 0.5385, 0.9465], ["O", 0.5234, 0.27, 0.7183], ["Be", 0.4934, 0.807, 0.7306], ["O", 0.489, 0.677, 0.7187], ["Be", 0.0106, 0.9909, 0.6981], ["O", 0.8919, 0.5466, 0.9081], ["O", 0.1648, 0.612, 0.9112], ["Be", 0.8549, 0.1368, 0.9243], ["Be", 0.2845, 0.1293, 0.8374], ["O", 0.2111, 0.8727, 0.6724], ["Al", 0.5197, 0.2802, 0.8806], ["Be", 0.1585, 0.9079, 0.8833], ["Al", 0.7711, 0.9959, 0.8363], ["O", 0.7311, 0.8697, 0.8666], ["O", 0.7156, 0.3823, 0.7648], ["Be", 0.9378, 0.885, 0.8047], ["Be", 0.6417, 0.1085, 0.796], ["Be", 0.283, 0.757, 0.891], ["Be", 0.0963, 0.7696, 0.7847], ["O", 0.9656, 0.0066, 0.6673], ["Al", 0.3751, 0.9496, 0.7557], ["Be", 0.3031, 0.7209, 0.8121], ["Be", 0.3367, 0.2704, 0.9277], ["O", 0.604, 0.9481, 0.7188], ["Be", 0.3957, 0.5584, 0.7873], ["O", 0.7849, 0.2443, 0.7247], ["Be", 0.8306, 0.3323, 0.7574], ["O", 0.1954, 0.1292, 0.809], ["Be", 0.5929, 0.9295, 0.684], ["Be", 0.8845, 0.556, 0.6839], ["Be", 0.0607, 0.0511, 0.9152], ["O", 0.696, 0.3537, 0.8698], ["O", 0.108, 0.9408, 0.9115], ["O", 0.5167, 0.1644, 0.9089], ["O", 0.1395, 0.4517, 0.8678], ["Be", 0.6883, 0.2072, 0.8497], ["Be", 0.17, 0.8946, 0.7045], ["Al", 0.5319, 0.2055, 0.9464], ["Be", 0.0057, 0.1562, 0.7439], ["O", 0.7831, 0.7554, 0.8068], ["Be", 0.6929, 0.7077, 0.7795], ["Be", 0.4741, 0.5155, 0.8955], ["O", 0.3827, 0.2178, 0.9575], ["O", 0.3888, 0.1527, 0.6691], ["O", 0.1774, 0.2025, 0.9226], ["Be", 0.0695, 0.1263, 0.8273], ["Al", 0.6772, 0.6646, 0.9439], ["O", 0.0527, 0.1435, 0.7117], ["O", 0.2874, 0.6105, 0.6706], ["O", 0.8044, 0.6244, 0.9585], ["Be", 0.1051, 0.2841, 0.9311], ["Be", 0.2529, 0.6423, 0.7439], ["O", 0.1452, 0.673, 0.8049], ["Al", 0.1774, 0.8281, 0.835], ["O", 0.4599, 0.3645, 0.9056], ["O", 0.3197, 0.6522, 0.9607], ["Be", 0.8638, 0.9261, 0.757], ["O", 0.1962, 0.862, 0.9594], ["Be", 0.2574, 0.5546, 0.8896], ["Be", 0.9562, 0.8036, 0.7449], ["Be", 0.7764, 0.2478, 0.6897], ["Be", 0.6519, 0.5769, 0.6847], ["O", 0.1365, 0.7565, 0.8745], ["O", 0.5081, 0.5577, 0.961], ["O", 0.2921, 0.1733, 0.7579], ["O", 0.6817, 0.3021, 0.6715], ["O", 0.7904, 0.6092, 0.6686], ["O", 0.142, 0.6136, 0.72], ["Be", 0.2407, 0.4025, 0.7445], ["O", 0.0094, 0.55, 0.6682], ["O", 0.0464, 0.3875, 0.8102], ["Be", 0.7624, 0.9502, 0.8963], ["Al", 0.3956, 0.5593, 0.6907], ["O", 0.9903, 0.5229, 0.9614], ["Be", 0.1488, 0.5978, 0.6861], ["O", 0.0048, 0.9426, 0.77], ["Be", 0.3434, 0.9125, 0.9441], ["O", 0.3703, 0.7912, 0.75], ["Be", 0.0094, 0.5201, 0.8005], ["O", 0.8746, 0.5063, 0.8161], ["O", 0.827, 0.1834, 0.8433], ["O", 0.9244, 0.0102, 0.8202], ["Be", 0.2666, 0.2558, 0.7843], ["Be", 0.3909, 0.5739, 0.9444], ["O", 0.3456, 0.5183, 0.913], ["Al", 0.8262, 0.6388, 0.8249], ["O", 0.8581, 0.5123, 0.7164], ["Be", 0.1308, 0.3819, 0.8378], ["O", 0.7265, 0.8313, 0.9602], ["Be", 0.1739, 0.2788, 0.6967], ["O", 0.1179, 0.2798, 0.7624], ["O", 0.4955, 0.9837, 0.67], ["O", 0.1196, 0.2854, 0.6666], ["O", 0.3247, 0.0011, 0.7201], ["O", 0.2584, 0.5271, 0.7636], ["O", 0.8987, 1.0, 0.9147], ["Be", 0.9712, 0.1504, 0.6768], ["Be", 0.0493, 0.2965, 0.878], ["O", 0.7006, 0.0372, 0.91], ["O", 0.6265, 0.2145, 0.8178], ["Be", 0.0987, 0.9097, 0.945], ["Be", 0.995, 0.5741, 0.7386], ["Be", 0.8524, 0.5146, 0.9435], ["O", 0.625, 0.9679, 0.8147], ["O", 0.0165, 0.7977, 0.8171], ["O", 0.0096, 0.9655, 0.9611], ["O", 0.6297, 0.5457, 0.7184], ["O", 0.6934, 0.343, 0.9586], ["O", 0.4821, 0.0311, 0.9603], ["O", 0.7759, 0.7722, 0.7487], ["O", 0.5593, 0.0569, 0.8619], ["Be", 0.3789, 0.1665, 0.7318], ["Al", 0.6814, 0.4262, 0.7298], ["Be", 0.5044, 0.9569, 0.8349], ["O", 0.507, 0.5244, 0.6682], ["Be", 0.7146, 0.7159, 0.8756], ["Be", 0.5971, 0.6474, 0.737], ["O", 0.6404, 0.8403, 0.6685], ["O", 0.4748, 0.5417, 0.8588], ["O", 0.6365, 0.6515, 0.9061], ["O", 0.5422, 0.6231, 0.7709], ["Be", 0.4158, 0.6399, 0.8487], ["O", 0.9875, 0.4588, 0.7643], ["Be", 0.0956, 0.4074, 0.7752], ["O", 0.3732, 0.8864, 0.9118], ["O", 0.4158, 0.2619, 0.8483], ["O", 0.3614, 0.6985, 0.873], ["Be", 0.8686, 0.9707, 0.9502]]}, "structure_after_r2scan": {"lattice_angstrom": [[9.567, 5.524, 0.0], [-9.567, 5.524, 0.0], [0.0, 0.0, 44.637]], "sites_fractional": [["Ga", 0.9994, 0.5037, 0.6277], ["Ga", 0.1674, 0.8357, 0.6308], ["Ga", 0.994, 0.9963, 0.6271], ["Ga", 0.1609, 0.3275, 0.6268], ["Ga", 0.327, 0.6611, 0.6292], ["Ga", 0.3382, 0.1646, 0.6288], ["Ga", 0.4994, 0.5031, 0.6269], ["Ga", 0.6635, 0.8355, 0.6292], ["Ga", 0.4962, 0.9932, 0.6279], ["Ga", 0.6683, 0.3287, 0.6292], ["Ga", 0.8256, 0.6604, 0.6282], ["Ga", 0.8293, 0.1661, 0.6281], ["N", 0.1667, 0.6703, 0.6146], ["N", 0.3315, 0.9971, 0.6136], ["N", 0.1688, 0.1621, 0.6143], ["N", 0.3285, 0.4957, 0.6141], ["N", 0.4918, 0.8257, 0.6136], ["N", 0.5033, 0.3355, 0.6152], ["N", 0.666, 0.6698, 0.6136], ["N", 0.8302, 0.0015, 0.613], ["N", 0.6623, 0.1618, 0.6139], ["N", 0.8297, 0.4958, 0.6137], ["N", 0.997, 0.8283, 0.6158], ["N", 0.9967, 0.3352, 0.6138], ["Ga", 0.1675, 0.6681, 0.5709], ["Ga", 0.3329, 0.9992, 0.5705], ["Ga", 0.1676, 0.1659, 0.5706], ["Ga", 0.3327, 0.5, 0.5703], ["Ga", 0.4989, 0.8321, 0.5706], ["Ga", 0.5008, 0.3335, 0.5709], ["Ga", 0.6671, 0.6681, 0.5704], ["Ga", 0.8323, 0.0001, 0.5702], ["Ga", 0.6662, 0.1659, 0.5704], ["Ga", 0.8326, 0.4991, 0.5704], ["Ga", 0.0002, 0.8324, 0.5712], ["Ga", 0.9991, 0.3336, 0.5703], ["N", 0.0, 0.5, 0.5561], ["N", 0.1667, 0.8333, 0.5561], ["N", 0.0, 0.0, 0.5561], ["N", 0.1667, 0.3333, 0.5561], ["N", 0.3333, 0.6667, 0.5561], ["N", 0.3333, 0.1667, 0.5561], ["N", 0.5, 0.5, 0.5561], ["N", 0.6667, 0.8333, 0.5561], ["N", 0.5, 0.0, 0.5561], ["N", 0.6667, 0.3333, 0.5561], ["N", 0.8333, 0.6667, 0.5561], ["N", 0.8333, 0.1667, 0.5561], ["Ga", 0.0, 0.5, 0.5122], ["Ga", 0.1667, 0.8333, 0.5122], ["Ga", 0.0, 0.0, 0.5122], ["Ga", 0.1667, 0.3333, 0.5122], ["Ga", 0.3333, 0.6667, 0.5122], ["Ga", 0.3333, 0.1667, 0.5122], ["Ga", 0.5, 0.5, 0.5122], ["Ga", 0.6667, 0.8333, 0.5122], ["Ga", 0.5, 0.0, 0.5122], ["Ga", 0.6667, 0.3333, 0.5122], ["Ga", 0.8333, 0.6667, 0.5122], ["Ga", 0.8333, 0.1667, 0.5122], ["N", 0.1667, 0.6667, 0.4979], ["N", 0.3333, 1.0, 0.4979], ["N", 0.1667, 0.1667, 0.4979], ["N", 0.3333, 0.5, 0.4979], ["N", 0.5, 0.8333, 0.4979], ["N", 0.5, 0.3333, 0.4979], ["N", 0.6667, 0.6667, 0.4979], ["N", 0.8333, 1.0, 0.4979], ["N", 0.6667, 0.1667, 0.4979], ["N", 0.8333, 0.5, 0.4979], ["N", 0.0, 0.8333, 0.4979], ["N", 1.0, 0.3333, 0.4979], ["Ga", 0.1667, 0.6667, 0.454], ["Ga", 0.3333, 1.0, 0.454], ["Ga", 0.1667, 0.1667, 0.454], ["Ga", 0.3333, 0.5, 0.454], ["Ga", 0.5, 0.8333, 0.454], ["Ga", 0.5, 0.3333, 0.454], ["Ga", 0.6667, 0.6667, 0.454], ["Ga", 0.8333, 1.0, 0.454], ["Ga", 0.6667, 0.1667, 0.454], ["Ga", 0.8333, 0.5, 0.454], ["Ga", 0.0, 0.8333, 0.454], ["Ga", 1.0, 0.3333, 0.454], ["N", 0.0, 0.5, 0.4397], ["N", 0.1667, 0.8333, 0.4397], ["N", 0.0, 0.0, 0.4397], ["N", 0.1667, 0.3333, 0.4397], ["N", 0.3333, 0.6667, 0.4397], ["N", 0.3333, 0.1667, 0.4397], ["N", 0.5, 0.5, 0.4397], ["N", 0.6667, 0.8333, 0.4397], ["N", 0.5, 0.0, 0.4397], ["N", 0.6667, 0.3333, 0.4397], ["N", 0.8333, 0.6667, 0.4397], ["N", 0.8333, 0.1667, 0.4397], ["Ga", 0.0, 0.5, 0.3958], ["Ga", 0.1667, 0.8333, 0.3958], ["Ga", 0.0, 0.0, 0.3958], ["Ga", 0.1667, 0.3333, 0.3958], ["Ga", 0.3333, 0.6667, 0.3958], ["Ga", 0.3333, 0.1667, 0.3958], ["Ga", 0.5, 0.5, 0.3958], ["Ga", 0.6667, 0.8333, 0.3958], ["Ga", 0.5, 0.0, 0.3958], ["Ga", 0.6667, 0.3333, 0.3958], ["Ga", 0.8333, 0.6667, 0.3958], ["Ga", 0.8333, 0.1667, 0.3958], ["N", 0.1667, 0.6667, 0.3815], ["N", 0.3333, 1.0, 0.3815], ["N", 0.1667, 0.1667, 0.3815], ["N", 0.3333, 0.5, 0.3815], ["N", 0.5, 0.8333, 0.3815], ["N", 0.5, 0.3333, 0.3815], ["N", 0.6667, 0.6667, 0.3815], ["N", 0.8333, 1.0, 0.3815], ["N", 0.6667, 0.1667, 0.3815], ["N", 0.8333, 0.5, 0.3815], ["N", 0.0, 0.8333, 0.3815], ["N", 1.0, 0.3333, 0.3815], ["H", 0.3333, 1.0, 0.3586], ["H", 0.1667, 0.1667, 0.3586], ["H", 0.3333, 0.5, 0.3586], ["H", 0.5, 0.8333, 0.3586], ["H", 0.6667, 0.6667, 0.3586], ["H", 0.6667, 0.1667, 0.3586], ["H", 0.8333, 0.5, 0.3586], ["H", 0.0, 0.8333, 0.3586], ["H", 1.0, 0.3333, 0.3586], ["Ga", 0.996, 0.5021, 0.0024], ["Ga", 0.1714, 0.8369, 0.001], ["Ga", 0.0043, 0.9978, 0.0016], ["Ga", 0.163, 0.3395, 0.9993], ["Ga", 0.336, 0.6684, 0.0017], ["Ga", 0.3371, 0.1752, 0.9987], ["Ga", 0.501, 0.5052, 0.0009], ["Ga", 0.6747, 0.8354, 1.0], ["Ga", 0.5015, 0.0058, 0.0006], ["Ga", 0.6749, 0.3392, 0.0002], ["Ga", 0.8327, 0.6649, 0.9998], ["Ga", 0.8379, 0.162, 0.998], ["N", 0.1691, 0.6692, 0.0149], ["N", 0.335, 0.0075, 0.0149], ["N", 0.1694, 0.1732, 0.0126], ["N", 0.3322, 0.4995, 0.0151], ["N", 0.5053, 0.8379, 0.0129], ["N", 0.505, 0.3387, 0.0138], ["N", 0.6692, 0.6681, 0.0153], ["N", 0.8383, 0.9996, 0.0155], ["N", 0.6728, 0.1686, 0.0134], ["N", 0.8332, 0.5027, 0.016], ["N", 0.0013, 0.8289, 0.0148], ["N", 0.9963, 0.3336, 0.0144], ["Ga", 0.1669, 0.6673, 0.0585], ["Ga", 0.3334, 0.0014, 0.0583], ["Ga", 0.1676, 0.1681, 0.0575], ["Ga", 0.3329, 0.4993, 0.0585], ["Ga", 0.5015, 0.8344, 0.0578], ["Ga", 0.5008, 0.3341, 0.0578], ["Ga", 0.6674, 0.667, 0.0584], ["Ga", 0.8337, 0.0002, 0.0584], ["Ga", 0.6684, 0.1672, 0.0576], ["Ga", 0.8328, 0.5005, 0.0589], ["Ga", 0.9996, 0.8319, 0.0583], ["Ga", 0.999, 0.3325, 0.058], ["N", 0.0, 0.5, 0.0725], ["N", 0.1667, 0.8333, 0.0725], ["N", 0.0, 0.0, 0.0725], ["N", 0.1667, 0.3333, 0.0725], ["N", 0.3333, 0.6667, 0.0725], ["N", 0.3333, 0.1667, 0.0725], ["N", 0.5, 0.5, 0.0725], ["N", 0.6667, 0.8333, 0.0725], ["N", 0.5, 0.0, 0.0725], ["N", 0.6667, 0.3333, 0.0725], ["N", 0.8333, 0.6667, 0.0725], ["N", 0.8333, 0.1667, 0.0725], ["Ga", 0.0, 0.5, 0.1164], ["Ga", 0.1667, 0.8333, 0.1164], ["Ga", 0.0, 0.0, 0.1164], ["Ga", 0.1667, 0.3333, 0.1164], ["Ga", 0.3333, 0.6667, 0.1164], ["Ga", 0.3333, 0.1667, 0.1164], ["Ga", 0.5, 0.5, 0.1164], ["Ga", 0.6667, 0.8333, 0.1164], ["Ga", 0.5, 0.0, 0.1164], ["Ga", 0.6667, 0.3333, 0.1164], ["Ga", 0.8333, 0.6667, 0.1164], ["Ga", 0.8333, 0.1667, 0.1164], ["N", 0.1667, 0.6667, 0.1307], ["N", 0.3333, 1.0, 0.1307], ["N", 0.1667, 0.1667, 0.1307], ["N", 0.3333, 0.5, 0.1307], ["N", 0.5, 0.8333, 0.1307], ["N", 0.5, 0.3333, 0.1307], ["N", 0.6667, 0.6667, 0.1307], ["N", 0.8333, 1.0, 0.1307], ["N", 0.6667, 0.1667, 0.1307], ["N", 0.8333, 0.5, 0.1307], ["N", 0.0, 0.8333, 0.1307], ["N", 1.0, 0.3333, 0.1307], ["Ga", 0.1667, 0.6667, 0.1746], ["Ga", 0.3333, 1.0, 0.1746], ["Ga", 0.1667, 0.1667, 0.1746], ["Ga", 0.3333, 0.5, 0.1746], ["Ga", 0.5, 0.8333, 0.1746], ["Ga", 0.5, 0.3333, 0.1746], ["Ga", 0.6667, 0.6667, 0.1746], ["Ga", 0.8333, 1.0, 0.1746], ["Ga", 0.6667, 0.1667, 0.1746], ["Ga", 0.8333, 0.5, 0.1746], ["Ga", 0.0, 0.8333, 0.1746], ["Ga", 1.0, 0.3333, 0.1746], ["N", 0.0, 0.5, 0.1889], ["N", 0.1667, 0.8333, 0.1889], ["N", 0.0, 0.0, 0.1889], ["N", 0.1667, 0.3333, 0.1889], ["N", 0.3333, 0.6667, 0.1889], ["N", 0.3333, 0.1667, 0.1889], ["N", 0.5, 0.5, 0.1889], ["N", 0.6667, 0.8333, 0.1889], ["N", 0.5, 0.0, 0.1889], ["N", 0.6667, 0.3333, 0.1889], ["N", 0.8333, 0.6667, 0.1889], ["N", 0.8333, 0.1667, 0.1889], ["Ga", 0.0, 0.5, 0.2327], ["Ga", 0.1667, 0.8333, 0.2327], ["Ga", 0.0, 0.0, 0.2327], ["Ga", 0.1667, 0.3333, 0.2327], ["Ga", 0.3333, 0.6667, 0.2327], ["Ga", 0.3333, 0.1667, 0.2327], ["Ga", 0.5, 0.5, 0.2327], ["Ga", 0.6667, 0.8333, 0.2327], ["Ga", 0.5, 0.0, 0.2327], ["Ga", 0.6667, 0.3333, 0.2327], ["Ga", 0.8333, 0.6667, 0.2327], ["Ga", 0.8333, 0.1667, 0.2327], ["N", 0.1667, 0.6667, 0.2471], ["N", 0.3333, 1.0, 0.2471], ["N", 0.1667, 0.1667, 0.2471], ["N", 0.3333, 0.5, 0.2471], ["N", 0.5, 0.8333, 0.2471], ["N", 0.5, 0.3333, 0.2471], ["N", 0.6667, 0.6667, 0.2471], ["N", 0.8333, 1.0, 0.2471], ["N", 0.6667, 0.1667, 0.2471], ["N", 0.8333, 0.5, 0.2471], ["N", 0.0, 0.8333, 0.2471], ["N", 1.0, 0.3333, 0.2471], ["H", 0.3333, 1.0, 0.2699], ["H", 0.1667, 0.1667, 0.2699], ["H", 0.3333, 0.5, 0.2699], ["H", 0.5, 0.8333, 0.2699], ["H", 0.6667, 0.6667, 0.2699], ["H", 0.6667, 0.1667, 0.2699], ["H", 0.8333, 0.5, 0.2699], ["H", 0.0, 0.8333, 0.2699], ["H", 1.0, 0.3333, 0.2699], ["Al", 0.6948, 0.0819, 0.744], ["O", 0.7888, 0.6399, 0.8643], ["Be", 0.8813, 0.2539, 0.8119], ["Be", 0.1671, 0.029, 0.776], ["O", 0.2106, 0.9882, 0.855], ["Al", 0.5338, 0.0198, 0.8993], ["O", 0.9921, 0.7021, 0.7571], ["O", 0.2228, 0.9223, 0.7788], ["O", 0.6288, 0.4855, 0.8168], ["Be", 0.7833, 0.5073, 0.8805], ["O", 0.8624, 0.1172, 0.9595], ["Be", 0.3617, 0.0002, 0.6801], ["Be", 0.0376, 0.621, 0.8962], ["O", 0.8387, 0.1778, 0.6703], ["Al", 0.4617, 0.4262, 0.8308], ["O", 0.3474, 0.3973, 0.8004], ["O", 0.0241, 0.883, 0.7137], ["O", 0.3422, 0.8618, 0.827], ["O", 0.3689, 0.6363, 0.8157], ["O", 0.542, 0.0591, 0.7655], ["O", 0.1458, 0.3807, 0.9588], ["O", 0.8352, 0.0454, 0.7494], ["O", 0.279, 0.4039, 0.7127], ["Be", 0.526, 0.2461, 0.6848], ["O", 0.7923, 0.2099, 0.7826], ["Al", 0.6916, 0.38, 0.8032], ["O", 0.0912, 0.2343, 0.8507], ["O", 0.9827, 0.2692, 0.9101], ["Al", 0.1415, 0.5358, 0.9463], ["O", 0.5158, 0.2724, 0.718], ["Be", 0.4846, 0.8063, 0.7309], ["O", 0.483, 0.6784, 0.7185], ["Be", 1.0, 0.9903, 0.6979], ["O", 0.8863, 0.5438, 0.9079], ["O", 0.1592, 0.6103, 0.9112], ["Be", 0.8492, 0.1389, 0.9242], ["Be", 0.2761, 0.1262, 0.8384], ["O", 0.205, 0.8746, 0.6722], ["Al", 0.5126, 0.2791, 0.8809], ["Be", 0.1502, 0.903, 0.8834], ["Al", 0.7621, 0.9947, 0.8359], ["O", 0.724, 0.8697, 0.8666], ["O", 0.7057, 0.3828, 0.7647], ["Be", 0.9288, 0.8829, 0.8051], ["Be", 0.6321, 0.1084, 0.7957], ["Be", 0.2775, 0.7559, 0.8911], ["Be", 0.0863, 0.7687, 0.7845], ["O", 0.9606, 0.0063, 0.6666], ["Al", 0.3652, 0.9479, 0.7559], ["Be", 0.2934, 0.7183, 0.8119], ["Be", 0.3312, 0.2694, 0.9276], ["O", 0.5919, 0.9474, 0.7185], ["Be", 0.3867, 0.5569, 0.7872], ["O", 0.7776, 0.2435, 0.7247], ["Be", 0.8213, 0.3326, 0.7574], ["O", 0.1895, 0.1268, 0.8096], ["Be", 0.5845, 0.9269, 0.6839], ["Be", 0.8787, 0.556, 0.6838], ["Be", 0.0547, 0.0487, 0.9146], ["O", 0.6876, 0.3522, 0.87], ["O", 0.0994, 0.9364, 0.9116], ["O", 0.5073, 0.1613, 0.9089], ["O", 0.1347, 0.4525, 0.8675], ["Be", 0.6782, 0.2038, 0.8492], ["Be", 0.1631, 0.8967, 0.7042], ["Al", 0.5261, 0.2042, 0.9463], ["Be", 0.9851, 0.159, 0.7421], ["O", 0.774, 0.7538, 0.8069], ["Be", 0.6835, 0.7062, 0.7796], ["Be", 0.4679, 0.5148, 0.8957], ["O", 0.3768, 0.2163, 0.9574], ["O", 0.3854, 0.1528, 0.6686], ["O", 0.1722, 0.2006, 0.9218], ["Be", 0.0618, 0.1249, 0.8272], ["Al", 0.6738, 0.665, 0.9437], ["O", 0.0379, 0.1429, 0.7107], ["O", 0.2816, 0.6099, 0.6706], ["O", 0.8013, 0.6243, 0.9583], ["Be", 0.0999, 0.2814, 0.9311], ["Be", 0.2436, 0.6414, 0.7444], ["O", 0.1355, 0.6717, 0.8047], ["Al", 0.1684, 0.8252, 0.8349], ["O", 0.4549, 0.3648, 0.9059], ["O", 0.3152, 0.6505, 0.9605], ["Be", 0.8536, 0.9257, 0.7577], ["O", 0.1915, 0.8624, 0.9594], ["Be", 0.2519, 0.5541, 0.8895], ["Be", 0.9486, 0.8053, 0.7448], ["Be", 0.7715, 0.2488, 0.6896], ["Be", 0.6485, 0.5822, 0.6845], ["O", 0.1291, 0.7528, 0.8744], ["O", 0.505, 0.5575, 0.9608], ["O", 0.2861, 0.1735, 0.7582], ["O", 0.6765, 0.3025, 0.6715], ["O", 0.7864, 0.6113, 0.6684], ["O", 0.1346, 0.6134, 0.7201], ["Be", 0.2256, 0.4, 0.7443], ["O", 0.0039, 0.5495, 0.6681], ["O", 0.0362, 0.3861, 0.8101], ["Be", 0.7569, 0.9507, 0.8962], ["Al", 0.3891, 0.5581, 0.6911], ["O", 0.9867, 0.521, 0.9611], ["Be", 0.1428, 0.5968, 0.6863], ["O", 0.9956, 0.9417, 0.7702], ["Be", 0.3379, 0.9125, 0.9439], ["O", 0.3614, 0.7901, 0.7505], ["Be", 0.9989, 0.5195, 0.8004], ["O", 0.8645, 0.5055, 0.8158], ["O", 0.8167, 0.1814, 0.8428], ["O", 0.9164, 0.0095, 0.82], ["Be", 0.2765, 0.2521, 0.7863], ["Be", 0.388, 0.5742, 0.9443], ["O", 0.3391, 0.5171, 0.9131], ["Al", 0.8168, 0.6372, 0.8251], ["O", 0.8506, 0.5116, 0.7162], ["Be", 0.1201, 0.3805, 0.8375], ["O", 0.7223, 0.8314, 0.9599], ["Be", 0.1641, 0.2793, 0.6968], ["O", 0.0932, 0.2827, 0.7595], ["O", 0.488, 0.9807, 0.6694], ["O", 0.1156, 0.2853, 0.6661], ["O", 0.3181, 0.0023, 0.72], ["O", 0.2498, 0.5262, 0.7638], ["O", 0.8933, 0.999, 0.9145], ["Be", 0.9656, 0.1504, 0.6763], ["Be", 0.0463, 0.2975, 0.8781], ["O", 0.6958, 0.039, 0.9098], ["O", 0.615, 0.2128, 0.8176], ["Be", 0.0918, 0.9076, 0.945], ["Be", 0.9863, 0.5748, 0.7386], ["Be", 0.8512, 0.5166, 0.9432], ["O", 0.616, 0.9663, 0.8142], ["O", 0.0076, 0.7965, 0.8173], ["O", 0.0039, 0.9647, 0.9611], ["O", 0.6253, 0.5491, 0.7181], ["O", 0.6875, 0.3409, 0.9584], ["O", 0.4773, 0.0303, 0.9601], ["O", 0.7663, 0.7725, 0.7488], ["O", 0.5498, 0.0535, 0.8616], ["Be", 0.3731, 0.1664, 0.7318], ["Al", 0.6741, 0.4281, 0.7297], ["Be", 0.4954, 0.9539, 0.8345], ["O", 0.5027, 0.5275, 0.6681], ["Be", 0.7088, 0.7166, 0.8757], ["Be", 0.5908, 0.6487, 0.737], ["O", 0.6381, 0.8427, 0.6684], ["O", 0.4665, 0.5405, 0.8591], ["O", 0.6304, 0.6524, 0.9062], ["O", 0.5332, 0.6217, 0.7709], ["Be", 0.4077, 0.6383, 0.8488], ["O", 0.9771, 0.4607, 0.7643], ["Be", 0.0828, 0.4071, 0.7747], ["O", 0.3666, 0.8856, 0.9118], ["O", 0.4069, 0.2601, 0.8489], ["O", 0.3564, 0.6986, 0.8732], ["Be", 0.8642, 0.9711, 0.95]]}, "definitions": "The barrier for holes is the channel's valence edge less the insulator's, and that for electrons is the insulator's conduction edge less the channel's. By our own rule, the glass's valence edge passes over one filled level for every 20 anions, which in oxides usually puts it 0.2 to 0.7 eV under the highest, and with nitrogen can put it further. Its conduction edge passes over up to as many empty levels that are spread over fewer than ten atoms.", "run_times": ["r²SCAN and HSE06 on the channel's crystal (4 atoms): 11 s on 16 vCPUs (Intel Xeon).", "melt, quench and vibrations of the glass with PET-MAD, 6 runs (147 atoms): 2,526 to 6,368 s each on 4 vCPUs (AMD EPYC).", "r²SCAN relaxation of the glass in the DFT code, 6 runs (147 atoms): 114 to 233 s each on 16 vCPUs (AMD EPYC).", "levels of the glass in the DFT code, once with HSE06 and twice with dielectric-dependent PBE0, 6 runs (147 atoms): 139 to 283 s each on 16 vCPUs (AMD EPYC, Intel Xeon).", "melt and quench of the insulator on the channel with PET-MAD, 10 runs (324 atoms): 936 to 5,584 s each on 16 vCPUs (AMD EPYC, Intel Xeon).", "r²SCAN relaxation of the stack in the DFT code, 10 runs (414 atoms): 238 to 607 s each on 16 vCPUs (AMD EPYC, Intel Xeon)."]}